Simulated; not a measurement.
{"material": "amorphous SiO₂/largely crystalline HfO₂ with an oxide layer of 50% La and 50% Na, at 10.9×10¹⁴ cations/cm²", "family": "thinner and thicker dipole layers between amorphous silica and largely crystalline hafnia", "design": {"dopant": "Na", "codopant": "La", "share": 50, "cations": 12}, "added_cations_1e14_per_cm2": {"La": 5.44, "Na": 5.44}, "method": "Learned potentials made this structure. NEP89 quenched the two films, and PET-MAD relaxed them, and then, with every mass set to 25 u, melted the middle of the stack at 5000 K, held it at 3200 K for 4.5 ps, cooled it to 1400 K in 9 ps and then to 100 K, and relaxed it. r²SCAN at 500 eV (PAW, Γ point, dipole correction) then relaxed it for up to 12 steps, towards 0.12 eV/Å. Atoms tagged 0 stayed where the potentials put them, and those tagged 2 moved as one body. The undoped stacks' and crystalline oxides' values were calculated beforehand in the DFT code, with the same PAW files. A threshold shift is the vacuum step of a blank, which is the same stack with a layer of HfO₂, less this stack's. The blank's layer has as many cations as this one. What HSE06 adds to the blank is taken from a blank with eight. No cell was tested for whether bonds still join the silica to the hafnia.", "check_against_measurements": "At this dose the method failed its check. With La, Al and Y, mean shifts from the blank were 0.37 V off, where predicting no shift gives 0.29, though the three came out in the measured order. From the stack with no layer, which wasn't the check's zero, they were 0.20 V off. The measured values were interpolated or scaled from other doses, and the other elements and quantities are unchecked at this one. Measured with La alone, in other stacks: −55 mV for each 10¹⁴/cm² (Suarez-Segovia et al., IEEE Electron Device Letters), and −0.35 V from a cap of unknown dose (Sato et al., VLSI Symposium 2008). No measured shift was compared for Na.", "limits": "There is no silicon channel, gate metal or fixed charge, and the layer was put at the interface by hand. The potentials have no explicit long-range electrostatics. PET-MAD's energies favour large dipoles more than r²SCAN's do, so it probably exaggerates differences between layers. The slab's free faces can set its gap. The melt's height is fixed by an assumed volume for each oxide, which the added thickness mostly repeats.", "note": "This is one small glass. Its step scatters from glass to glass by 0.6 to 1.2 V, depending on the layer, so only the mean of many is a prediction. A state's shares are as the DFT code divides it among the atoms, and another division would give other shares.", "zero_of_the_shifts": "The blank only adds HfO₂ to HfO₂, which should shift nothing, yet its vacuum step lies 0.41 ± 0.05 V from that of the stack with no layer, for an unknown cause. So the zero of these shifts is unsure by about that much, and those from the blank were mostly more negative than the measured ones.", "threshold_shift_of_all_cells_V": {"mean": -1.613, "standard_error": 0.081, "cells": 126, "mean_from_the_stack_with_no_layer": -1.198}, "r2SCAN": {"vacuum_step_hafnia_less_silica_eV": 0.566, "slab_gap_eV": 3.683, "highest_filled_state_shares": {"O": 0.95, "Si": 0.0, "Hf": 0.05, "Na": 0.0, "La": 0.0}, "lowest_empty_state_shares": {"O": 0.61, "Si": 0.19, "Hf": 0.01, "Na": 0.07, "La": 0.14}, "threshold_shift_V": -2.653, "largest_force_left_eV_per_angstrom": 0.384, "dopants": {"La": {"effective_coordination_number": 5.32, "oxygen_bond_angstrom": 2.431, "share_of_its_oxygens_on_Si": 0.67, "share_of_its_oxygens_on_Hf": 0.57}, "Na": {"effective_coordination_number": 4.73, "oxygen_bond_angstrom": 2.462, "share_of_its_oxygens_on_Si": 0.58, "share_of_its_oxygens_on_Hf": 0.61}}, "Si_O_Si_bridges": 37, "oxygens_on_one_Si": 22, "O_O_bonds": 0}, "structure_from_the_learned_potentials": {"cell_angstrom": [10.5, 10.5, 30.0], "elements": "O O Si O Si O O O O O Si Si O O O O O O O Si O O Si O O O O O Si O O O O Si O Si O Si O O Si O O O Si O O O Si O Si Si Si Si Si O O O O O O O O O Si Si Si Si O Si O Si O O O Hf O O O O O O O Hf Hf O O O O O Hf Hf O O O O O O Hf Hf O O Hf O Hf O O Hf Hf O Hf Hf O O Hf O Hf O O Hf O O O O O O Hf O Hf O O Hf O O O Hf O Hf Hf O O Hf Hf O Na O O Na O La Na Na La La O Na O O O O O Na La O O O La La", "tags": "111011001000011111000100110010101011101010011011010000000011000001111111212212121112222111212211112111111221122112221222212122221122111211222112111111111111111111111111", "positions_angstrom": [[2.445, 5.456, 12.161], [10.227, 4.014, 9.347], [2.062, 0.615, 9.501], [2.556, 7.418, 8.743], [10.42, 2.796, 10.438], [0.953, 3.487, 11.532], [2.048, 0.667, 7.916], [3.734, 3.728, 5.982], [1.745, 9.572, 9.923], [0.396, 8.59, 7.698], [4.088, 7.032, 8.393], [5.14, 9.681, 6.864], [4.251, 5.845, 7.305], [2.678, 6.985, 14.1], [4.019, 4.86, 15.559], [9.867, 10.151, 18.345], [0.342, 7.41, 10.116], [10.331, 8.157, 13.609], [7.866, 5.01, 7.593], [4.957, 4.532, 6.667], [5.914, 10.472, 8.065], [8.062, 0.088, 9.53], [1.022, 4.642, 8.556], [4.654, 8.32, 7.603], [6.137, 1.832, 10.339], [6.388, 8.774, 10.153], [7.579, 8.41, 7.894], [7.849, 2.363, 8.333], [6.563, 1.546, 15.681], [9.134, 9.117, 5.822], [8.795, 4.837, 12.066], [1.551, 3.405, 7.644], [7.211, 4.352, 9.955], [1.189, 8.236, 9.046], [7.64, 7.724, 14.094], [1.139, 3.067, 15.715], [9.554, 6.45, 15.346], [7.139, 3.821, 8.413], [7.089, 3.085, 15.532], [9.204, 5.132, 5.45], [2.414, 4.287, 11.106], [6.347, 9.361, 5.788], [3.873, 10.435, 6.19], [2.199, 4.89, 9.608], [9.121, 7.945, 14.713], [7.524, 7.031, 5.707], [0.738, 4.456, 14.915], [0.815, 1.536, 9.963], [2.306, 0.413, 6.332], [3.526, 0.994, 10.093], [7.704, 5.474, 6.045], [7.001, 9.549, 8.888], [0.225, 5.644, 5.838], [2.143, 3.384, 6.102], [7.676, 8.526, 6.269], [5.615, 3.677, 7.884], [6.231, 4.824, 5.638], [2.024, 1.841, 5.599], [4.866, 6.68, 9.746], [8.919, 2.207, 10.808], [0.423, 7.21, 5.382], [0.58, 5.734, 7.432], [1.295, 9.807, 5.667], [1.266, 4.502, 5.273], [0.193, 8.676, 6.107], [5.698, 7.497, 10.886], [7.27, 4.917, 11.53], [7.691, 1.643, 9.814], [1.655, 3.787, 17.12], [4.586, 1.878, 10.988], [6.295, 4.148, 12.541], [3.471, 6.434, 15.358], [9.279, 6.885, 22.892], [3.049, 8.202, 18.182], [7.53, 9.638, 24.665], [5.782, 8.349, 24.286], [4.214, 0.434, 20.934], [2.284, 4.365, 22.702], [2.334, 0.383, 18.469], [4.033, 1.955, 24.724], [8.162, 8.853, 19.703], [7.377, 0.464, 21.116], [2.186, 5.716, 18.993], [9.286, 3.106, 24.29], [0.531, 0.521, 23.191], [5.787, 4.357, 22.705], [0.535, 1.955, 24.719], [7.366, 0.876, 16.958], [0.519, 0.367, 21.137], [6.708, 3.616, 19.123], [9.28, 8.35, 24.284], [9.233, 0.05, 20.34], [4.027, 9.639, 24.66], [7.531, 7.198, 24.712], [3.951, 3.74, 19.271], [1.655, 2.619, 20.239], [2.333, 2.168, 15.044], [3.889, 5.687, 21.049], [7.531, 5.766, 23.186], [5.823, 9.72, 20.569], [7.375, 5.781, 20.871], [2.362, 6.349, 16.556], [3.401, 4.771, 17.645], [8.994, 9.101, 15.861], [2.269, 0.795, 20.334], [4.028, 7.2, 24.712], [4.031, 4.395, 24.658], [2.854, 7.404, 20.002], [1.172, 9.212, 17.962], [0.527, 9.64, 24.656], [4.03, 5.768, 23.186], [3.197, 0.285, 15.604], [4.991, 6.021, 18.283], [7.535, 1.953, 24.727], [4.032, 0.521, 23.198], [0.533, 4.396, 24.653], [5.059, 8.212, 17.681], [5.785, 9.608, 22.707], [2.282, 6.888, 22.888], [5.786, 3.103, 24.292], [2.284, 1.635, 22.904], [3.37, 9.916, 13.863], [5.781, 6.882, 22.895], [10.285, 2.248, 15.962], [2.279, 9.611, 22.702], [9.284, 4.36, 22.702], [2.284, 3.107, 24.288], [5.784, 1.632, 22.91], [2.244, 4.397, 20.608], [1.577, 9.8, 16.09], [9.282, 1.636, 22.906], [7.533, 0.518, 23.199], [0.689, 5.652, 21.053], [1.29, 8.566, 20.028], [7.015, 7.815, 17.302], [2.28, 8.352, 24.281], [4.702, 9.676, 16.297], [5.715, 5.046, 19.948], [0.53, 5.77, 23.18], [7.536, 4.394, 24.66], [9.275, 9.611, 22.705], [7.995, 9.487, 17.643], [0.345, 5.811, 16.781], [0.532, 7.2, 24.708], [10.271, 0.211, 15.119], [3.758, 3.347, 11.098], [4.71, 1.43, 12.498], [5.298, 1.804, 18.515], [6.858, 0.675, 14.355], [5.782, 9.079, 14.125], [8.87, 6.527, 9.492], [8.066, 2.8, 13.446], [9.393, 6.683, 19.885], [4.621, 3.254, 13.915], [9.604, 5.026, 18.089], [6.972, 6.018, 15.816], [0.062, 7.485, 17.794], [4.82, 7.26, 15.704], [6.909, 6.512, 11.316], [5.989, 9.916, 18.59], [9.059, 1.824, 19.604], [8.101, 3.146, 21.083], [2.398, 8.423, 12.468], [4.786, 8.079, 20.093], [4.912, 1.748, 15.868], [4.769, 8.047, 12.069], [0.182, 5.742, 13.073], [8.684, 2.877, 17.711]]}, "structure_after_r2SCAN": {"cell_angstrom": [10.5, 10.5, 30.0], "elements": "O O Si O Si O O O O O Si Si O O O O O O O Si O O Si O O O O O Si O O O O Si O Si O Si O O Si O O O Si O O O Si O Si Si Si Si Si O O O O O O O O O Si Si Si Si O Si O Si O O O Hf O O O O O O O Hf Hf O O O O O Hf Hf O O O O O O Hf Hf O O Hf O Hf O O Hf Hf O Hf Hf O O Hf O Hf O O Hf O O O O O O Hf O Hf O O Hf O O O Hf O Hf Hf O O Hf Hf O Na O O Na O La Na Na La La O Na O O O O O Na La O O O La La", "tags": "111011001000011111000100110010101011101010011011010000000011000001111111212212121112222111212211112111111221122112221222212122221122111211222112111111111111111111111111", "positions_angstrom": [[2.85, 4.912, 12.352], [10.231, 3.96, 9.298], [2.086, 0.562, 9.486], [2.556, 7.418, 8.743], [10.454, 2.78, 10.414], [0.973, 3.472, 11.502], [2.048, 0.667, 7.916], [3.734, 3.728, 5.982], [1.656, 9.563, 9.926], [0.396, 8.59, 7.698], [4.088, 7.032, 8.393], [5.14, 9.681, 6.864], [4.251, 5.845, 7.305], [2.512, 7.163, 13.663], [4.079, 5.194, 15.12], [9.973, 10.378, 18.117], [0.328, 7.356, 10.076], [10.423, 8.684, 13.319], [7.866, 5.01, 7.593], [4.957, 4.532, 6.667], [5.914, 10.472, 8.065], [8.129, 0.057, 9.466], [1.022, 4.642, 8.556], [4.654, 8.32, 7.603], [6.199, 1.746, 10.23], [6.397, 8.814, 10.161], [7.579, 8.41, 7.894], [7.849, 2.363, 8.333], [6.512, 2.063, 15.699], [9.134, 9.117, 5.822], [8.874, 5.095, 11.908], [1.551, 3.405, 7.644], [7.209, 4.397, 9.934], [1.189, 8.236, 9.046], [7.714, 8.262, 13.753], [1.12, 3.386, 15.437], [9.693, 6.877, 14.958], [7.139, 3.821, 8.413], [7.113, 3.575, 15.669], [9.204, 5.132, 5.45], [2.511, 4.103, 11.062], [6.347, 9.361, 5.788], [3.873, 10.435, 6.19], [2.134, 4.93, 9.686], [9.188, 8.378, 14.391], [7.524, 7.031, 5.707], [0.716, 4.748, 14.597], [0.903, 1.528, 9.998], [2.306, 0.413, 6.332], [3.603, 0.729, 10.01], [7.704, 5.474, 6.045], [7.001, 9.549, 8.888], [0.225, 5.644, 5.838], [2.143, 3.384, 6.102], [7.676, 8.526, 6.269], [5.615, 3.677, 7.884], [6.231, 4.824, 5.638], [2.024, 1.841, 5.599], [4.849, 6.731, 9.757], [8.966, 2.178, 10.768], [0.423, 7.21, 5.382], [0.58, 5.734, 7.432], [1.295, 9.807, 5.667], [1.266, 4.502, 5.273], [0.193, 8.676, 6.107], [5.613, 7.593, 10.924], [7.305, 5.013, 11.492], [7.758, 1.602, 9.779], [1.63, 4.141, 16.822], [4.642, 1.736, 10.8], [6.429, 4.175, 12.523], [3.455, 6.729, 14.908], [9.433, 7.123, 22.54], [3.173, 8.424, 17.778], [7.684, 9.876, 24.314], [5.936, 8.587, 23.934], [4.394, 0.549, 20.563], [2.438, 4.603, 22.351], [2.624, 0.662, 17.938], [4.187, 2.193, 24.373], [8.162, 9.141, 19.455], [7.482, 0.761, 20.772], [2.359, 5.978, 18.634], [9.44, 3.344, 23.939], [0.685, 0.759, 22.84], [5.941, 4.595, 22.354], [0.689, 2.193, 24.368], [7.429, 1.213, 16.778], [0.662, 0.706, 20.794], [6.814, 3.906, 18.916], [9.434, 8.588, 23.933], [9.372, 0.411, 20.045], [4.181, 9.877, 24.308], [7.685, 7.435, 24.361], [4.118, 4.088, 18.871], [2.129, 2.725, 19.884], [2.338, 2.444, 14.894], [4.031, 5.921, 20.691], [7.685, 6.004, 22.834], [6.138, 9.791, 20.221], [7.482, 6.1, 20.518], [2.402, 6.622, 16.16], [3.513, 5.033, 17.224], [9.099, 9.48, 15.601], [2.479, 0.795, 19.945], [4.182, 7.437, 24.36], [4.185, 4.632, 24.306], [3.057, 7.65, 19.613], [1.257, 9.441, 17.614], [0.681, 9.878, 24.305], [4.184, 6.006, 22.834], [3.262, 0.706, 15.817], [5.126, 6.266, 17.756], [7.689, 2.191, 24.375], [4.186, 0.759, 22.846], [0.687, 4.634, 24.302], [5.16, 8.485, 17.274], [5.939, 9.846, 22.356], [2.436, 7.126, 22.536], [5.94, 3.341, 23.941], [2.438, 1.873, 22.552], [3.428, 10.444, 13.928], [5.935, 7.12, 22.544], [10.238, 2.594, 15.631], [2.433, 9.849, 22.35], [9.438, 4.598, 22.351], [2.438, 3.345, 23.936], [5.938, 1.87, 22.559], [2.415, 4.596, 20.239], [1.614, 10.026, 15.778], [9.436, 1.874, 22.555], [7.687, 0.756, 22.847], [0.858, 5.911, 20.685], [1.758, 9.155, 19.695], [7.11, 8.132, 16.893], [2.434, 8.589, 23.93], [4.891, 10.082, 16.038], [5.809, 5.419, 19.523], [0.684, 6.008, 22.829], [7.69, 4.632, 24.309], [9.429, 9.849, 22.354], [8.048, 9.802, 17.357], [0.395, 6.124, 16.439], [0.686, 7.438, 24.356], [10.386, 0.567, 14.861], [3.781, 3.148, 10.661], [4.739, 1.367, 12.316], [5.356, 2.096, 18.561], [6.662, 1.402, 14.234], [5.803, 9.699, 13.821], [8.786, 6.615, 9.59], [8.279, 3.244, 13.7], [9.474, 6.897, 19.632], [4.553, 3.363, 13.635], [9.641, 5.388, 17.77], [6.871, 6.352, 15.337], [0.215, 7.744, 17.584], [4.727, 7.683, 15.22], [6.796, 6.571, 11.354], [6.062, 10.152, 18.282], [9.243, 2.198, 19.396], [7.993, 3.357, 20.842], [2.27, 9.164, 12.676], [5.022, 8.163, 19.65], [4.876, 2.249, 15.995], [4.692, 8.281, 12.024], [0.391, 6.052, 12.74], [8.747, 3.249, 17.515]]}, "run_times": ["melt and quench of 2 cells with the learned potential PET-MAD, 64 runs (168 atoms): 3,001 to 10,819 s each on 4 vCPUs (AMD EPYC, Intel Xeon).", "r²SCAN relaxation, 126 runs (168 atoms): 140 to 1,086 s each on 16 vCPUs (AMD EPYC, Intel Xeon).", "HSE06 single point, 4 runs (168 atoms): 629 to 934 s each on 16 vCPUs (AMD EPYC, Intel Xeon)."]}